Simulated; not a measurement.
{"formula": "Sc2Zr3Ge4", "space_group": "P2_1/c", "property": "orbital make-up of the electronic states", "method": {"name": "r²SCAN, with Löwdin's projections of the states", "program": "our DFT code", "known_error": "In our tests on 61 crystals, our DFT code and VASP agreed within 0.05 eV on a centre and 1 point on a share nine times in ten, but another choice of orbitals often changes a share by 10 to 60% of itself, and typically moves a centre by 0.1 eV, or by 0.3 for an early metal's d and 0.7 for a metal's p."}, "notes": ["Our DFT code projects the states on free atoms' orbitals, made orthogonal by Löwdin's method, and our own script averages over energy, so counts and shares are approximate.", "A shell's centre is the mean energy of the middle 80% of its filled states, over all its element's atoms, and its marks are the means around their 10% and 90% points. Its count includes its share of the bonds, so a formally empty shell has one too.", "Energies are from the Fermi level, and states are counted down to −17 eV. A shell may have gaps between its marks, so its centre is a mean and needn't be a level. Weight in a distant band can pull a mark far out, and the centre too.", "Densities of states are of both spins, and are converged to about 5%, except beside narrow peaks and in dips. Those at the Fermi level are averaged over about 0.1 eV, so beside a steep edge they take in its tail.", "The rest of the states lies in shells that aren't named, such as most elements' outer s, or in no orbital, as between the atoms. Most metals' empty p shells aren't projected on, so their neighbours' counts and shares take in part of that weight.", "The d shell of Sc is wide enough to take in part of the neighbours' states, so its weight in the filled states and at the Fermi level can be too high."], "values": {"filled_shells": {"Sc 3d": {"electrons_per_atom": 1.8, "centre_eV": -1.62, "lower_mark_eV": -5.5, "upper_mark_eV": -0.2}, "Zr 4d": {"electrons_per_atom": 3.1, "centre_eV": -1.94, "lower_mark_eV": -6.1, "upper_mark_eV": -0.3}, "Ge 4s": {"electrons_per_atom": 1.4, "centre_eV": -8.75, "lower_mark_eV": -10.1, "upper_mark_eV": -6.3}, "Ge 4p": {"electrons_per_atom": 3.1, "centre_eV": -2.68, "lower_mark_eV": -4.9, "upper_mark_eV": -1.1}}, "states_at_the_fermi_level_per_eV_per_atom": 0.59, "mean_states_per_eV_per_atom_in_ranges_from_the_fermi_level": {"−1.5 to 0 eV": 0.6, "−0.3 to 0 eV": 0.68, "0 to 0.3 eV": 0.62, "0 to 1.5 eV": 0.44}, "shares_at_the_fermi_level_percent": {"Zr 4d": 56, "Sc 3d": 30, "Ge 4p": 8, "Ge 4s": 1, "the rest": 5}, "states_at_the_fermi_level_per_eV_per_atom_of_its_element": {"Sc 3d": 0.81, "Zr 4d": 0.99, "Ge 4s": 0.008, "Ge 4p": 0.1}}, "structure": {"cell": {"a": 7.313, "b": 7.325, "c": 7.036, "beta": 109.8}, "sites": [["Sc", "4e", 0.3123, 0.1756, 0.4374], ["Zr", "2a", 0, 0, 0], ["Zr", "4e", 0.2498, 0.6782, 0.2544], ["Ge", "4e", 0.0221, 0.1346, 0.6369], ["Ge", "4e", 0.4187, 0.5277, 0.6552]], "relaxed_in": "r²SCAN", "starting_structure": "a calculated one from the Alexandria database"}, "ground_state": {"method": "r²SCAN", "program": "our DFT code", "energy_above_hull_meV_per_atom": 24, "magnetic_order": "none"}, "notes_on_the_results": {"notes": ["Within 1.5 eV of the Fermi level the density of states, per eV and atom and averaged over about 0.1 eV, is highest (0.94) at −0.80 eV. It stays above half of that from −0.93 to +0.47 eV. Within 1.5 eV of the Fermi level it is lowest (0.17) at +0.95 eV."]}, "run_times": {"this_property": ["Our DFT code, r²SCAN single point with density of states (18 atoms, 150 k-points, 900-point k-mesh for the density of states): 3.4 min on 16 vCPUs (Intel Xeon)."]}}